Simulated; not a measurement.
{"formula": "Sr3BiN", "space_group": "Pm-3m", "property": "point defect", "of": {"defect": "interstitial H"}, "method": {"name": "DD-RSH-CAM supercell at one k-point, with the atoms held where r²SCAN+rVV10 left them after a search in PBEsol, and corrected for its size", "program": "VASP 6.6.1, with our DFT code for the band gap and the permittivities, and pydefect 0.10.1 for the correction", "known_error": "Hydrogen's levels were 0.13 eV from measured ones on average in eight semiconductors."}, "notes": ["Charges from +1 to −1 were calculated, in a supercell of 50 atoms whose images lie 11.6 Å apart. There, at one mean-value k-point, away from Γ, VASP relaxed eleven defect structures with PBEsol, and then, with r²SCAN+rVV10, the best at each charge that the defect held. A relaxation stops, often at its first step in the second functional, once it is predicted to gain under 4 meV more in the first or 8 meV in the second, and that gain is counted. One that runs out of steps may have up to 50 meV left. The size correction (after Kumagai and Oba) uses a static permittivity of 28.", "Only its likeliest places were calculated, so a lower one may have been missed. Only the nearest neighbours are listed, so longer bonds may be left out.", "A shallow level's depth isn't the hybrid's own, since the model takes its mass and permittivity from the study in r²SCAN.", "The remaining notes are on the crystal's structure and ground state.", "The ground state's two gaps alone don't show whether spin–orbit coupling has inverted the bands.", "Without spin–orbit coupling, the gap in r²SCAN+rVV10 of a compound of Pb, Bi or Po can be far wider than the real one, as it is in PbTe and Bi₂Te₃.", "With spin–orbit coupling a gap in r²SCAN+rVV10 is usually too narrow, unless the bands are inverted, so it needn't be nearer the real one than the gap without."], "caution": "The crystal's structure or ground state is in some doubt; see the notes after the results.", "values": {"host_band_gap_eV": 0.96, "stable_charges": [1, 0], "transition_levels": [{"charges": "+1/0", "above_valence_band_eV": 0.96, "below_conduction_band_eV": 0.0, "kind": "shallow donor"}]}, "structure": {"cell": {"a": 5.199}, "sites": [["Sr", "3c", 0, 0.5, 0.5], ["Bi", "1a", 0, 0, 0], ["N", "1b", 0.5, 0.5, 0.5]], "relaxed_in": "r²SCAN+rVV10", "starting_structure": "a calculated one from the Materials Project"}, "ground_state": {"method": "r²SCAN+rVV10", "program": "our DFT code", "energy_above_hull_meV_per_atom": 0, "magnetic_order": "none"}, "notes_on_the_results": {"notes": ["VASP then ran DD-RSH-CAM on three of the defect's structures and on the perfect cell, with the atoms held. Those are the states that were stable in r²SCAN or might become so, and the hybrid hasn't tested any other charge. The valence-band top is the perfect cell's highest level, moved by r²SCAN's step from its k-point to the true top, and the gap of 1.0 eV is DD-RSH-CAM's by our DFT code. These values leave out spin–orbit coupling, which narrows the ground state's gap by 0.21 eV. DD-RSH-CAM's share of exact exchange falls from 100% at short range to 11% at long range, which is the inverse of the crystal's electronic permittivity, and is half way between at 0.4 Å.", "As the Fermi level rises through the gap, the defect's charge goes from +1 to 0. (+1/0) is shallow: no deeper state of its electron was found, and a hydrogen-like model with a calculated band mass of 0.32 free-electron masses binds it by under 0.01 eV. No negative state was found to be stable in the gap (though the crossing (+1/−1) lies only 0.40 eV inside the conduction band).", "Counting from the valence-band top, the study from r²SCAN+rVV10's energies, in HSE06's gap of 0.9 eV, has (+1/0) shallow, under 0.01 eV from the conduction-band bottom by a hydrogen-like model.", "At a charge of +1, it has 1 N at 1.04 Å.", "In DD-RSH-CAM some of the charge is in a band at a charge of 0, so that state is left out.", "These further numbers aren't settled. A state at a charge of 0 isn't counted, since some of the charge is in a band. If it is counted, then by DD-RSH-CAM's own states, at +1, 0 and −1, (+1/0) lies 0.29 eV inside the conduction band. The energy of so spread an electron depends on the cell. At its one k-point, the perfect crystal's lowest empty level lies 0.57 eV above the conduction-band bottom, and the electron gains up to 0.18 eV by exchange with itself.", "The remaining notes are on the crystal's structure and ground state.", "Learned potentials relaxed some other structures of this formula and put them higher, and DFT didn't calculate them, so one may still be lower."]}, "run_times": {"this_property": ["Our DFT code, r²SCAN DFPT permittivity and Born charges with their ground state (5 atoms, 256 k-points, 2,048-point k-mesh for the density and further k-points of its own for the field's response): 40 s on 4 vCPUs (AMD EPYC).", "Our DFT code, RPA@r²SCAN dielectric matrix at one q-point with its ground state (5 atoms, 4 k-points, 1,261 empty bands, 150 eV screening cutoff): 11 s on 16 vCPUs (AMD EPYC).", "Our DFT code, DD-RSH-CAM single point (5 atoms, 108 k-points): 19 s on 16 vCPUs (AMD EPYC).", "Our DFT code, r²SCAN single point, 2 runs (5 atoms): 5 s (54 k-points) and 6 s (256 k-points) on 4 vCPUs (AMD EPYC).", "Our DFT code, r²SCAN single point with band energies, 3 runs (5 atoms): from 5 s (256 k-points, bands at 2 k-points) to 10 s (256 k-points, bands at 44 k-points) on 4 vCPUs (AMD EPYC), summing to 21 s.", "Our DFT code, HSE06 single point (5 atoms, 108 k-points): 14 s on 16 vCPUs (AMD EPYC).", "Our DFT code, r²SCAN DFPT Γ-point phonons, permittivity and Born charges with their ground state (5 atoms, 256 k-points, 2,048-point k-mesh for the density and further k-points of its own for the field's response): 26 s on 16 vCPUs (AMD EPYC).", "pydefect, finite-size charge corrections, 13 runs: 2 to 3 s each on 4 vCPUs (AMD EPYC), summing to 33 s.", "Its runs, timed or not, include those on the perfect crystal, and the semilocal search for the defect's structures."]}}